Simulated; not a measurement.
{"formula": "CaMgGe2", "space_group": "Pnma", "property": "plasma frequency and Fermi velocity", "method": {"name": "r²SCAN", "program": "The DFT code and BoltzTraP2 26.3.1", "known_error": "In our tests on 28 metals, its plasma frequencies missed the measured ones by 13% in the median and were mostly too high, most of all in the magnets Fe and FeSn, at 1.7 and 2.6 times the measured."}, "notes": ["BoltzTraP2 interpolated the bands from 276 irreducible k-points. The sums over the Fermi surface are at 300 K, without spin–orbit coupling. The plasma frequency is Drude's, unscreened. All electrons are taken to have one mean free path λ, which isn't calculated. Correlations that make electrons heavier are left out."], "values": {"plasma_frequency_eV": 3.13, "rms_fermi_velocity_1e5_m_per_s": 4.22, "resistivity_times_mean_free_path_1e-16_ohm_m2": 22.9, "lowest_plasma_frequency_eV": 1.87, "highest_plasma_frequency_eV": 4.1, "resistivity_times_mean_free_path_along_best_axis_1e-16_ohm_m2": 13.8, "resistivity_times_mean_free_path_along_worst_axis_1e-16_ohm_m2": 55.0}, "structure": {"cell": {"a": 8.218, "b": 3.901, "c": 11.076}, "sites": [["Ca", "4c", 0.1175, 0.25, 0.1359], ["Mg", "4c", 0.4978, 0.25, 0.8882], ["Ge", "4c", 0.1771, 0.25, 0.8121], ["Ge", "4c", 0.242, 0.25, 0.4441]], "relaxed_in": "r²SCAN", "starting_structure": "a calculated one from the Alexandria database"}, "ground_state": {"method": "r²SCAN", "program": "dft", "energy_above_hull_meV_per_atom": 72, "magnetic_order": "none"}, "notes_on_the_results": {"notes": ["The plasma frequency is 4.10 eV along b, 3.00 along c and 1.87 along a, with a root mean square of 3.13. On their own k-mesh, these sums have 0.47 states per eV and atom at the Fermi level.", "The resistivity times λ is 13.8 × 10⁻¹⁶ Ω m² along b, 24.6 along c and 55.0 along a, with a harmonic mean of 22.9."]}, "run_times": {"this_property": ["r²SCAN single point with band energies, 5 runs (16 atoms, 120 k-points): from 16 s (bands at 120 k-points) to 90 s (bands at 320 k-points) on 16 vCPUs, summing to 3.1 min.", "BoltzTraP2, band interpolation and Boltzmann transport, 3 runs (16 atoms, 7 bands): from 2 s (46 irreducible k-points) to 3 s (276 irreducible k-points) on 4 vCPUs (AMD EPYC), summing to 8 s.", "Together these used 50 vCPU-minutes."]}}